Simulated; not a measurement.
{"formula": "CuBS2", "space_group": "I-42d", "property": "point defect", "of": {"defect": "interstitial S"}, "method": {"name": "HSE06 supercell at one k-point, with the atoms held where r²SCAN left them after a search in PBEsol, and corrected for its size", "program": "VASP 6.6.1, with our DFT code for the band gap and the permittivities, and pydefect 0.10.1 for the correction", "known_error": "This sort of defect wasn't checked systematically, but donors' levels deeper than 0.1 eV were 0.3 eV from measured ones on average, and anion vacancies' 0.5 eV."}, "notes": ["Charges from +2 to −2 were calculated, in a supercell of 64 atoms whose images lie 10.0 Å apart. There, at one mean-value k-point, away from Γ, VASP relaxed 16 defect structures with PBEsol, and then, with r²SCAN, the best at each charge that the defect held. A relaxation stops, often at its first step in the second functional, once it is predicted to gain under 4 meV more in the first or 8 meV in the second, and that gain is counted. One that runs out of steps may have up to 50 meV left. The size correction (after Kumagai and Oba) uses a static permittivity of 9.0 to 9.2 by axis.", "Only its likeliest places were calculated, so a lower one may have been missed. Only the nearest neighbours are listed, so longer bonds may be left out.", "The remaining notes are on the crystal's structure and ground state.", "r²SCAN puts Cu's and Ag's filled d levels too high, so such a compound's gap is typically 0.6 to 1.1 eV too narrow, and can close."], "caution": "Some of these results are doubtful; see the notes after them.", "structure": {"cell": {"a": 4.988, "c": 9.042}, "sites": [["Cu", "4a", 0, 0, 0], ["B", "4b", 0, 0, 0.5], ["S", "8d", 0.303, 0.25, 0.125]], "relaxed_in": "r²SCAN", "starting_structure": "a calculated one from the Materials Project"}, "values": {"host_band_gap_eV": 2.77, "stable_charges": [0], "transition_levels": []}, "ground_state": {"method": "r²SCAN", "program": "our DFT code", "energy_above_hull_meV_per_atom": 0, "magnetic_order": "none"}, "notes_on_the_results": {"notes": ["VASP then ran HSE06 on five of the defect's structures and on the perfect cell, with the atoms held. Those are the states that were stable in r²SCAN or might become so, and the hybrid hasn't tested any other charge. The valence-band top is the perfect cell's highest level, moved by r²SCAN's step from its k-point to the true top, and the gap of 2.8 eV is HSE06's by our DFT code.", "The defect is neutral at every Fermi level, with no level found in the gap. No positive state was found to be stable in the gap. No negative state was found to be stable in the gap (though −2 misses by only 0.01 eV).", "Counting from the valence-band top, the study from r²SCAN's energies, in the same gap, has no level in the gap.", "At a charge of 0, it has 1 B at 1.83 Å, 1 S at 1.96 Å and 2 Cu at 2.50 Å, and one S atom has moved 0.7 Å away from it.", "HSE06 often makes so wide a gap too narrow, by a few tenths of an eV or, in the widest, by over 2 eV, so levels may lie further from one edge or both than is given, and one just inside the true gap may be missed."]}, "run_times": {"this_property": ["Our DFT code, r²SCAN single point (8 atoms, 75 k-points): 4 s on 4 vCPUs (AMD EPYC).", "Our DFT code, HSE06 single point with band energies (8 atoms, 75 k-points, bands at 2 k-points): 20 s on 16 vCPUs (AMD EPYC).", "Our DFT code, r²SCAN single point with band energies (8 atoms, 6×6×6 k-mesh, bands at 4 k-points): 6 s on 4 vCPUs (AMD EPYC).", "Our DFT code, r²SCAN DFPT Γ-point phonons, permittivity and Born charges with their ground state (8 atoms, 128 k-points, 128-point k-mesh for the density and further k-points of its own for the field's response): 12 s on 16 vCPUs (AMD EPYC).", "pydefect, finite-size charge corrections, 26 runs: 2 to 3 s each on 4 vCPUs (AMD EPYC), summing to 67 s.", "Its runs, timed or not, include those on the perfect crystal, and the semilocal search for the defect's structures."]}}